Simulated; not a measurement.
{"formula": "ReAlGe", "space_group": "I4mm", "property": "orbital make-up of the electronic states", "method": {"name": "r²SCAN, with Löwdin's projections of the states", "program": "our DFT code", "known_error": "In our tests on 61 crystals, our DFT code and VASP agreed within 0.05 eV on a centre and 1 point on a share nine times in ten, but another choice of orbitals often changes a share by 10 to 60% of itself, and typically moves a centre by 0.1 eV, or by 0.3 for an early metal's d and 0.7 for a metal's p."}, "notes": ["Our DFT code projects the states on free atoms' orbitals, made orthogonal by Löwdin's method, and our own script averages over energy, so counts and shares are approximate.", "A shell's centre is the mean energy of the middle 80% of its filled states, over all its element's atoms, and its marks are the means around their 10% and 90% points. Its count includes its share of the bonds, so a formally empty shell has one too.", "Energies are from the valence-band top, and states are counted down to −12 eV, or −17 for Al 3p, Ge 4s and Ge 4p. A shell may have gaps between its marks, so its centre is a mean and needn't be a level. Weight in a distant band can pull a mark far out, and the centre too.", "The shares of the highest filled and the lowest empty state are means over any states that are degenerate with them. Those within 0.3 eV can differ, since a flatter band nearby can outweigh that state.", "The rest of the states lies in shells that aren't named, such as most elements' outer s, or in no orbital, as between the atoms. Most metals' empty p shells aren't projected on, so their neighbours' counts and shares take in part of that weight.", "These states are calculated without spin–orbit coupling, which would split Re 5d, and could mix or swap the make-up of the band edges.", "The remaining notes are on the crystal's structure and ground state.", "In an intermetallic compound, boride, carbide or silicide of a transition metal, the gap in r²SCAN can be too wide as well as too narrow.", "With spin–orbit coupling a gap in r²SCAN is usually too narrow, so it needn't be nearer the real one than the gap without."], "structure": {"cell": {"a": 3.24, "c": 8.127}, "sites": [["Re", "2a", 0, 0, 0], ["Al", "2a", 0, 0, 0.3321], ["Ge", "2a", 0, 0, 0.6585]], "relaxed_in": "r²SCAN", "starting_structure": "a calculated one from the Materials Project"}, "values": {"filled_shells": {"Re 5d": {"electrons_per_atom": 6.3, "centre_eV": -2.85, "lower_mark_eV": -6.3, "upper_mark_eV": -1.0}, "Al 3p": {"electrons_per_atom": 2.1, "centre_eV": -5.01, "lower_mark_eV": -11.2, "upper_mark_eV": -1.5}, "Ge 4s": {"electrons_per_atom": 1.2, "centre_eV": -9.52, "lower_mark_eV": -12.3, "upper_mark_eV": -3.3}, "Ge 4p": {"electrons_per_atom": 2.7, "centre_eV": -4.77, "lower_mark_eV": -8.5, "upper_mark_eV": -1.9}}, "shares_within_0.3_eV_of_the_valence_band_top_percent": {"Re 5d": 96, "Al 3p": 2, "Ge 4p": 1, "the rest": 1}, "shares_within_0.3_eV_of_the_conduction_band_bottom_percent": {"Re 5d": 52, "Ge 4p": 22, "Al 3p": 16, "Ge 4s": 3, "the rest": 6}, "shares_of_the_highest_filled_state_percent": {"Re 5d": 99, "the rest": 1}, "shares_of_the_lowest_empty_state_percent": {"Re 5d": 51, "Ge 4p": 22, "Al 3p": 14, "Ge 4s": 5, "the rest": 7}}, "ground_state": {"method": "r²SCAN", "program": "our DFT code", "energy_above_hull_meV_per_atom": 0, "magnetic_order": "none"}, "run_times": {"this_property": ["Our DFT code, r²SCAN single point with density of states (3 atoms, 10×10×10 k-mesh, 18×18×18 k-mesh for the density of states): 21 s on 4 vCPUs (Intel Xeon)."]}}